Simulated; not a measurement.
{"material": "amorphous La₀.₇Ga₀.₃O₁.₅ on GaAs", "family": "amorphous insulators on silicon, germanium and other cubic channels", "design": {"channel": "GaAs", "host": "La", "guest": "Ga", "share": 0.3, "nitrogen": 0}, "what": "one cell of amorphous La₀.₇Ga₀.₃O₁.₅", "formula": "Ga12La28O60", "method": "Quenched from the melt with the learned potential PET-MAD, which also gave the vibrations, and relaxed with its cell in r²SCAN (our DFT code). The gap with vibrations is from one snapshot, so its difference from the gap at rest is noisy. A gap is at Γ. It passes over one filled level for every 20 anions, and up to as many empty ones that are spread over fewer than ten atoms. The optical permittivity is from r²SCAN in VASP.", "check_against_measurements": {"summary": "This method failed its check, against internal photoemission from one group on 12 channels and photoemission from seven groups on silicon. Between channels, a change in the insulator's conduction edge over the channel's valence edge was 0.68 eV off (root mean square), where 0.5 was allowed and predicting no change gives 0.70. A change of insulator was 0.69 eV off for electrons, against 0.64, and 0.87 for holes, against 0.92. Without silica, both were about twice as far off as predicting no change. Against internal photoemission, the conduction edges of insulators other than silica lay 0.5 eV too low on silicon, on average, and 0.5 eV too high on germanium. Barriers for holes were 0.7 eV too high on average, and Al₂O₃'s and HfO₂'s on silicon 0.9 to 2.3 eV too high. Nine of the alloy channels weren't compared, SiGe among them. The channel's gap, which the barrier for electrons subtracts, is unchecked, as are the density, the permittivity and the bonds.", "properties": {}}, "caveats": ["By our own rule, a cell is partly crystallised if its cations' strongest Bragg peak is over half a perfect crystal's. Glassy ones have 0.15 to 0.4 of it, and some lie between.", "The hybrid's gaps of these glasses can miss those of real films by about 2 eV either way. Silica's is 9.9 eV against a measured 8.9 (Afanas'ev and Stesmans, 2000)."], "quench_ps": 13.8, "partly_crystallised": false, "density_g_cm3": 5.81, "optical_permittivity_zz": 3.97, "gap_ev": {"r2scan": 3.795, "hse06": 4.82, "dielectric_dependent_pbe0": 5.574, "dielectric_dependent_pbe0_with_vibrations": 5.176}, "cations": {"Ga": {"anions_around": 4.083, "median_bond_angstrom": 1.859}, "La": {"anions_around": 6.607, "median_bond_angstrom": 2.479}}, "largest_force_left_ev_angstrom": 0.052, "structure_from_learned_potential": {"lattice_angstrom": [[11.806, 0.0, 0.0], [0.0, 11.806, 0.0], [0.0, 0.0, 11.806]], "sites_fractional": [["O", 0.0014, 0.6664, 0.6958], ["Ga", 0.8212, 0.9986, 0.1818], ["La", 0.7152, 0.3531, 0.4793], ["Ga", 0.6496, 0.5887, 0.2268], ["O", 0.4341, 0.4351, 0.529], ["O", 0.8708, 0.7217, 0.4918], ["O", 0.6044, 0.4168, 0.1078], ["Ga", 0.3705, 0.9761, 0.8524], ["Ga", 0.8103, 0.1479, 0.945], ["La", 0.7221, 0.3485, 0.7843], ["O", 0.3224, 0.5957, 0.6957], ["O", 0.4966, 0.6058, 0.1939], ["La", 0.9113, 0.0872, 0.4177], ["La", 0.8877, 0.5976, 0.347], ["O", 0.4866, 0.7295, 0.5296], ["O", 0.7562, 0.2015, 0.3465], ["O", 0.6488, 0.7284, 0.3171], ["O", 0.264, 0.9561, 0.9654], ["La", 0.7666, 0.0802, 0.6736], ["O", 0.5021, 0.924, 0.2991], ["La", 0.1365, 0.5967, 0.8067], ["Ga", 0.4127, 0.3093, 0.4368], ["O", 0.3821, 0.2327, 0.0964], ["O", 0.2947, 0.5697, 0.3146], ["O", 0.1342, 0.2135, 0.9806], ["La", 0.1669, 0.2265, 0.1832], ["O", 0.7313, 0.9648, 0.3111], ["La", 0.6915, 0.8215, 0.5037], ["O", 0.1817, 0.4437, 0.5454], ["La", 0.7542, 0.3103, 0.1751], ["O", 0.5428, 0.8237, 0.0943], ["O", 0.0623, 0.9548, 0.4355], ["La", 0.419, 0.4165, 0.196], ["O", 0.4099, 0.4957, 0.9872], ["O", 0.9095, 0.4145, 0.4519], ["O", 0.7635, 0.8709, 0.1125], ["O", 0.0522, 0.8551, 0.0443], ["La", 0.4192, 0.6974, 0.0172], ["O", 0.3354, 0.0011, 0.6994], ["O", 0.2365, 0.052, 0.2624], ["O", 0.7873, 0.6052, 0.1566], ["La", 0.1125, 0.0785, 0.824], ["La", 0.1568, 0.5951, 0.1472], ["O", 0.1352, 0.4017, 0.8148], ["La", 0.9924, 0.3705, 0.9581], ["O", 0.5335, 0.2956, 0.341], ["Ga", 0.5566, 0.4438, 0.9635], ["O", 0.1293, 0.8679, 0.7854], ["O", 0.0645, 0.2218, 0.3866], ["Ga", 0.4918, 0.179, 0.994], ["O", 0.462, 0.8496, 0.8543], ["O", 0.5434, 0.2964, 0.9032], ["La", 0.5807, 0.0926, 0.3827], ["O", 0.0142, 0.7059, 0.2333], ["O", 0.6957, 0.0813, 0.8593], ["O", 0.788, 0.7625, 0.8881], ["O", 0.9572, 0.3263, 0.1838], ["O", 0.0243, 0.5666, 0.9848], ["O", 0.2743, 0.8584, 0.4834], ["La", 0.8949, 0.7222, 0.0459], ["O", 0.2978, 0.787, 0.1761], ["O", 0.543, 0.0486, 0.0521], ["O", 0.6276, 0.5189, 0.8486], ["O", 0.6348, 0.2405, 0.6388], ["O", 0.9027, 0.4232, 0.7759], ["La", 0.0203, 0.3284, 0.627], ["La", 0.2193, 0.065, 0.4809], ["La", 0.5408, 0.5817, 0.6581], ["La", 0.4591, 0.1768, 0.6883], ["O", 0.861, 0.9451, 0.5724], ["Ga", 0.6365, 0.8552, 0.2228], ["La", 0.1046, 0.8876, 0.243], ["O", 0.8646, 0.2189, 0.5791], ["Ga", 0.1608, 0.8384, 0.9379], ["O", 0.6716, 0.7248, 0.6693], ["Ga", 0.9922, 0.3511, 0.3356], ["O", 0.3917, 0.1305, 0.8767], ["O", 0.4008, 0.1649, 0.4963], ["Ga", 0.3117, 0.4503, 0.6321], ["La", 0.8187, 0.6255, 0.7443], ["O", 0.6206, 0.0078, 0.5517], ["La", 0.4118, 0.7316, 0.3442], ["O", 0.9264, 0.1368, 0.8407], ["O", 0.7082, 0.4826, 0.3285], ["O", 0.3511, 0.3348, 0.7263], ["O", 0.9638, 0.0224, 0.2301], ["O", 0.2315, 0.698, 0.9533], ["O", 0.2871, 0.3321, 0.3436], ["La", 0.3829, 0.9773, 0.1455], ["O", 0.7829, 0.1183, 0.0936], ["O", 0.118, 0.1482, 0.6441], ["O", 0.8011, 0.3053, 0.9687], ["La", 0.3495, 0.8094, 0.6455], ["La", 0.6498, 0.8996, 0.938], ["Ga", 0.2122, 0.4648, 0.3933], ["O", 0.7053, 0.4838, 0.6302], ["La", 0.2928, 0.3325, 0.9206], ["O", 0.0785, 0.4828, 0.3143], ["O", 0.2164, 0.4106, 0.1061], ["La", 0.0107, 0.8262, 0.5815]]}, "structure_after_r2scan": {"lattice_angstrom": [[12.217, 0.131, -0.019], [0.131, 11.871, -0.247], [-0.019, -0.247, 11.211]], "sites_fractional": [["O", 0.0219, 0.6588, 0.6553], ["Ga", 0.8136, 0.9812, 0.1764], ["La", 0.7216, 0.3627, 0.4858], ["Ga", 0.654, 0.6018, 0.2276], ["O", 0.4366, 0.4423, 0.5424], ["O", 0.8501, 0.7234, 0.499], ["O", 0.5942, 0.4027, 0.0953], ["Ga", 0.3847, 0.954, 0.8418], ["Ga", 0.8241, 0.1251, 0.9462], ["La", 0.713, 0.3887, 0.8115], ["O", 0.3218, 0.5889, 0.7167], ["O", 0.5062, 0.6077, 0.1832], ["La", 0.9191, 0.0912, 0.4089], ["La", 0.8908, 0.5977, 0.3393], ["O", 0.4704, 0.739, 0.5357], ["O", 0.7538, 0.2013, 0.3532], ["O", 0.6342, 0.7439, 0.3121], ["O", 0.2724, 0.9483, 0.9518], ["La", 0.7736, 0.0993, 0.6775], ["O", 0.4944, 0.9303, 0.2934], ["La", 0.1269, 0.5875, 0.7974], ["Ga", 0.4173, 0.3105, 0.4532], ["O", 0.367, 0.2273, 0.0939], ["O", 0.3008, 0.567, 0.317], ["O", 0.1365, 0.1956, 0.9794], ["La", 0.1819, 0.2245, 0.1904], ["O", 0.7149, 0.9631, 0.3018], ["La", 0.6824, 0.8429, 0.5034], ["O", 0.1887, 0.4467, 0.5587], ["La", 0.7375, 0.2928, 0.1697], ["O", 0.534, 0.8396, 0.0653], ["O", 0.071, 0.9663, 0.4502], ["La", 0.4358, 0.4249, 0.2188], ["O", 0.3753, 0.4837, 0.013], ["O", 0.9084, 0.4283, 0.458], ["O", 0.7488, 0.867, 0.0877], ["O", 0.0626, 0.8608, 0.0383], ["La", 0.4173, 0.6914, 1.0], ["O", 0.3343, 0.9987, 0.6944], ["O", 0.2405, 0.048, 0.2613], ["O", 0.7878, 0.6232, 0.1567], ["La", 0.1114, 0.0674, 0.8221], ["La", 0.1633, 0.5869, 0.1416], ["O", 0.1228, 0.3931, 0.8148], ["La", 0.9886, 0.3756, 0.973], ["O", 0.5391, 0.3095, 0.3559], ["Ga", 0.5143, 0.4383, 0.964], ["O", 0.1342, 0.8542, 0.7683], ["O", 0.0576, 0.2298, 0.368], ["Ga", 0.5023, 0.1855, 0.0178], ["O", 0.4476, 0.8105, 0.8211], ["O", 0.5158, 0.2901, 0.898], ["La", 0.5812, 0.105, 0.3652], ["O", 0.0263, 0.7011, 0.2369], ["O", 0.7184, 0.0391, 0.8692], ["O", 0.8223, 0.7455, 0.8671], ["O", 0.9228, 0.362, 0.1844], ["O", 0.0241, 0.5716, 0.986], ["O", 0.2659, 0.8494, 0.4616], ["La", 0.907, 0.7335, 0.0486], ["O", 0.3074, 0.7974, 0.1663], ["O", 0.5802, 0.1357, 0.1424], ["O", 0.5691, 0.544, 0.8702], ["O", 0.6468, 0.2619, 0.6668], ["O", 0.8923, 0.4404, 0.7779], ["La", 0.0249, 0.3293, 0.6277], ["La", 0.2364, 0.0599, 0.4953], ["La", 0.5323, 0.6085, 0.6686], ["La", 0.4841, 0.1661, 0.7005], ["O", 0.8533, 0.958, 0.5598], ["Ga", 0.6241, 0.8608, 0.2035], ["La", 0.1186, 0.8806, 0.2512], ["O", 0.8741, 0.2258, 0.5755], ["Ga", 0.17, 0.8329, 0.9317], ["O", 0.6682, 0.7533, 0.6856], ["Ga", 0.9884, 0.3622, 0.3313], ["O", 0.4688, 0.0674, 0.9036], ["O", 0.4119, 0.1661, 0.501], ["Ga", 0.3185, 0.444, 0.6471], ["La", 0.8343, 0.6309, 0.695], ["O", 0.6167, 0.0294, 0.5672], ["La", 0.4122, 0.744, 0.3379], ["O", 0.9317, 0.1135, 0.8319], ["O", 0.7051, 0.4917, 0.3283], ["O", 0.3479, 0.314, 0.7237], ["O", 0.9446, 0.9565, 0.2467], ["O", 0.2296, 0.6906, 0.9468], ["O", 0.2961, 0.3333, 0.3505], ["La", 0.3856, 0.9845, 0.1352], ["O", 0.8347, 0.113, 0.106], ["O", 0.1233, 0.1519, 0.6424], ["O", 0.7998, 0.283, 0.9579], ["La", 0.3118, 0.7925, 0.642], ["La", 0.6616, 0.8558, 0.8859], ["Ga", 0.217, 0.4679, 0.4002], ["O", 0.6925, 0.5037, 0.6405], ["La", 0.277, 0.3226, 0.9214], ["O", 0.0861, 0.4808, 0.3199], ["O", 0.1693, 0.4, 0.0891], ["La", 0.0006, 0.8373, 0.579]]}, "run_times": ["r²SCAN and HSE06 on the channel's crystal in our DFT code (8 atoms): 46 s on 16 vCPUs (Intel Xeon).", "melt, quench and vibrations of the glass with PET-MAD, 6 runs (100 atoms): 1,603 to 2,159 s each on 4 vCPUs (AMD EPYC).", "r²SCAN relaxation of the glass in our DFT code, 6 runs (100 atoms): 119 to 457 s each on 16 vCPUs (AMD EPYC, Intel Xeon).", "levels of the glass in our DFT code, once with HSE06 and twice with dielectric-dependent PBE0, 6 runs (100 atoms): 349 to 1,596 s each on 16 vCPUs (AMD EPYC, Intel Xeon).", "melt and quench of the insulator on the channel with PET-MAD, 10 runs (225 atoms): 536 to 1,262 s each on 16 vCPUs (AMD EPYC, Intel Xeon).", "r²SCAN relaxation of the stack in our DFT code, 10 runs (225 atoms): 290 to 1,063 s each on 16 vCPUs (AMD EPYC, Intel Xeon)."]}